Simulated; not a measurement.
{"formula": "Sr2Co3O8", "space_group": "P-1", "property": "refractive index and optical absorption", "method": {"name": "r²SCAN+U by independent particles, moved to HSE06's gap, without excitons, local fields, phonons or spin–orbit coupling", "program": "dft", "known_error": "We have no test on magnets, and in our tests on 54 other crystals with direct gaps over 1.2 eV, it missed the refractive index measured below the gap by 3% on average."}, "notes": ["In a magnet one shift for all transitions is crude, and those within an ion's own shell, which colour many such crystals, are missing.", "The onsets share the error of HSE06's gap. In our tests on 44 magnetic insulators of 3d metals, HSE06 missed the measured gap, mostly an edge of absorption, by 0.7 eV on average, and was usually too wide.", "Coordinates of k are in the reciprocal axes of the conventional cell.", "The remaining notes are on the crystal's structure and ground state.", "In our tests on oxides, the gap in r²SCAN with a U missed measured ones by 0.5 eV on average, and was about as often too wide as too narrow.", "r²SCAN+U can choose the wrong magnetic order, or give one to a crystal that really has none.", "With a U, an order of the d orbitals can distort a crystal far more than it really does."], "caution": "The crystal's structure or ground state is in some doubt; see the notes after the results.", "values": {"refractive_index_at_long_wavelengths": 2.43, "electronic_permittivity": 5.89, "refractive_index_at_589_nm": 2.66, "refractive_index_at_589_nm_by_polarisation": {"at 20° from c": 2.41, "at 12° from a": 2.72, "at 21° from b": 2.83}, "birefringence_at_long_wavelengths": 0.311, "birefringence_at_589_nm": 0.422, "abbe_number": null, "onset_of_direct_absorption_at_1_per_μm_eV": 2.69, "onset_above_band_gap_eV": 0.12, "onset_of_direct_absorption_at_10_per_μm_eV": 2.88, "direct_absorption_at_589_nm_per_μm": 0, "efficiency_of_an_ideal_solar_cell_0.5_μm_thick_by_direct_absorption_percent": 8.4}, "structure": {"cell": {"a": 4.981, "b": 5.789, "c": 6.341, "alpha": 115.2, "beta": 106.97, "gamma": 90.52}, "sites": [["Sr", "2i", 0.1788, 0.7202, 0.4477], ["Co", "1a", 0, 0, 0], ["Co", "2i", 0.4961, 0.2542, 1], ["O", "2i", 0.1101, 0.6929, 0.8268], ["O", "2i", 0.1257, 0.1282, 0.8154], ["O", "2i", 0.3981, 0.0813, 0.1831], ["O", "2i", 0.4771, 0.5818, 0.1985]], "relaxed_in": "r²SCAN+U (U = 2.3 eV on Co)", "starting_structure": "a guess, made by putting other elements into another crystal's structure, and relaxing or resizing it with learned potentials"}, "ground_state": {"method": "r²SCAN+U", "program": "dft", "energy_above_hull_meV_per_atom": 70, "magnetic_order": "ferrimagnetic", "kind_of_order_is_decided_in_this_method": false}, "notes_on_the_results": {"notes": ["Every transition is moved up by 1.11 eV, which makes the least direct gap 2.69 eV, as in HSE06. The band gap in HSE06 is 2.57 eV, and without phonons nothing is absorbed between the two.", "The transition across r²SCAN+U's least direct gap, at the zone-boundary point k = (0.5, 0, −0.5), is weak: its Kane energy 2|p|²/m is 0.11 eV, as a mean over polarisations. The first transition at that point whose mean Kane energy is 1 eV or more lies 2.73 eV higher.", "Some polarisation reaches 1 per μm at 2.69 eV, and at 2.85 eV all of them do, a spread of 0.16 eV. The first polarisation lies at 41° from a and the last at 29° from c, 79° apart.", "Up to 10 eV, the mean ε₂, smoothed, has a peak of 8.1 at 4.8 eV.", "The mean index rises by 0.2845 from 656 to 486 nm, for an Abbe number of 5.8, which doesn't count, since the crystal absorbs at or near those wavelengths.", "Sunlight (AM1.5G) offers 5.4 mA/cm² above the band gap of 2.57 eV, of which a film 500 nm thick on a mirror, with no reflection at its front, absorbs 4.0 by direct transitions. With only the radiative loss of a perfect absorber with that gap, a film's efficiency would be 8.4%.", "The remaining notes are on the crystal's structure and ground state.", "The crystal's relaxation began in space group C2/m with 13 atoms in the primitive cell, and didn't keep that symmetry.", "Learned potentials relaxed some other structures of this formula and put them higher, and DFT didn't calculate them, so one may still be lower.", "The magnetic order is undecided, since the lowest states are too close to rank with confidence.", "The gap depends on the order: in r²SCAN+U and on the same k-points, another state, with opposed spins and no net moment, has a gap that is 0.11 eV wider."]}, "run_times": {"this_property": ["HSE06 single point with band energies (13 atoms, 48 k-points, bands at 5 k-points, spin-polarised): 73 s on 16 vCPUs (AMD EPYC).", "r²SCAN+U single point with independent-particle optics, 2 runs (13 atoms, 288 k-points, spin-polarised): 2.5 min (1 k-point for the optics, 44 empty bands) and 10 min (61 empty bands) on 16 vCPUs (AMD EPYC).", "Together these used 3.6 vCPU-hours."]}}